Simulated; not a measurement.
{"material": "AlN with La on 16.7% of the cation sites, with the dopants in quasi-random arrangement 4, stress-free", "series": ["AlN with 8 La on cation sites, in a cell of 48 formula units, stress-free: the dopants' arrangement changes", "AlN with 8 X on cation sites, in a cell of 48 formula units, with the dopants in quasi-random arrangement 4, stress-free: the element X changes", "AlN with n La on cation sites, in a cell of 48 formula units, with the dopants in quasi-random arrangement 4, stress-free: the number n changes"], "method": "Plane-wave PAW DFT in our DFT code, with static nuclei, in a neutral periodic cell of 48 formula units, Al40La8N48. Structures were searched with the learned potential PET-MAD, which also proposed the steps, and relaxed on r²SCAN+rVV10's forces at the k-point (¼, ¼, ¼). Values in r²SCAN, PBEsol and LDA are each relaxed again in that functional, on its own lattice, and HSE06's are single points on the r²SCAN+rVV10 structures. Energies, gaps and charges are taken on four k-points that include Γ, after a search for lower electronic states, which also tries spin in the main method, and in the others if the gap is narrow. A gap is between the last filled and the first empty level there, a defect's included. The smooth cutoff is centred at 570 eV, or 510 eV in HSE06. The cell's size and c/a are free, and it keeps its hexagonal shape. The cations are in one fixed quasi-random arrangement. Coordinations are Hoppe's effective ones, with their weighted bond lengths. The dopants' and vacancies' sites aren't searched again in the reversed state, so it can differ in energy. Uniform reversal is a climbing elastic band on which the columns of atoms along c are held in step. The atoms are otherwise free. A barrier is its top over the starting state. That top wasn't tested for a second unstable direction, so a lower way may lie beside it. The polarisation is half the charge that a reversal moves along c, by Berry phases. Those phases, and the images' and the reversed state's energies, are at (¼, ¼, ¼). The steepest slope is the field along c at which the band's own path would run downhill throughout. Nothing is relaxed in a field, so it only estimates the intrinsic coercive field. Real films switch by nuclei and moving walls, at lower fields. The free path holds no atoms, and its barrier depends on the cell's size. It was searched with PET-MAD, on which its way between the saddles rests. The other methods have only the saddle that is highest in the main one.", "known_errors": ["The checks against measurements give mean differences, for r²SCAN+rVV10 unless another method is named. Our marks were set beforehand. A value's is in brackets, and changes between compositions or stresses have to be within 50% of their size, with 80% going the right way.", "The polarisation, against the remanent one of AlScN, AlBN, AlYN, AlGdN, GaScN and ZnMgO films: 7% off on 15 values (mark 10%); the changes are 37% off; 6 of 6 go the right way. This met our marks.", "The steepest slope of a uniform reversal's energy against its polarisation, in stress-free cells, against alloy films' coercive fields: 4.0 times as large on 9 values (mark 50%). This missed our marks. In clamped AlScN it's 6 times. Films switch by nuclei and moving walls.", "That slope's relative changes, against those of coercive fields: the changes are 39% off; 12 of 14 go the right way. This met our marks.", "Barriers have no measured values. Other dopants weren't checked, nor the effects of vacancies.", "VASP's r²SCAN+rVV10 differs by 1% on 6 barriers (of 228 meV per formula unit on average).", "In undoped crystals, on 24 barriers (of 409 meV per formula unit on average), the differences from the RPA are 3% for r²SCAN+rVV10, 4% for r²SCAN, 8% for PBEsol, 4% for LDA and 2% for HSE06.", "The free path is searched twice, the second time harder, and the lower sound one is kept. ", "Our DFT code warns that the Berry phases' mesh is coarse, but 2×2×4 k-points changed 7 polarisations by 0.2% at most.", "Another quasi-random arrangement of the dopants changed 12 uniform barriers by 4% on average, and 19 meV per formula unit at most."], "starting_state": {"r²SCAN+rVV10": {"a_A": 3.255, "c_A": 5.163, "c_over_a": 1.586, "mean_u": 0.3848, "least_and_most_buckling_of_a_column_A": [0.37, 0.72], "volume_per_cation_site_A3": 23.68, "by_element": {"Al": {"coordination": 3.9, "bond_A": 1.915, "bader_charge_e": 2.48}, "La": {"coordination": 4.0, "bond_A": 2.327, "bader_charge_e": 1.79}, "N": {"coordination": 3.5, "bond_A": 1.923, "bader_charge_e": -2.37}}}, "gap_eV": {"r²SCAN+rVV10": 2.7, "HSE06": 3.51}}, "uniform_reversal": {"by the layered hexagonal structure": {"motion": "Each buckled layer flattens, and buckles the other way.", "barrier_meV_per_formula_unit": {"r²SCAN+rVV10": 269.3, "r²SCAN": 273.8, "PBEsol": 226.2, "LDA": 230.0, "HSE06": 264.1}, "polarisation_uC_per_cm2": {"r²SCAN+rVV10": 120.2, "r²SCAN": 119.9, "PBEsol": 119.0, "LDA": 120.9}, "steepest_slope_as_a_field_there_and_back_MV_per_cm": {"r²SCAN+rVV10": [27.0, 28.2], "r²SCAN": [27.4, 28.6], "PBEsol": [24.2, 24.8], "LDA": [24.7, 25.5]}, "reversed_state's_energy_meV_per_formula_unit": {"r²SCAN+rVV10": -7.2, "r²SCAN": -7.3, "PBEsol": -6.8, "LDA": -6.6}, "r²SCAN+rVV10": {"anions'_mean_travel_against_the_cations_A": 1.195, "effective_charge_of_an_anion_over_that_travel_e": -2.97, "images": {"charge_switched_uC_per_cm2": [0.0, 7.0, 18.1, 34.9, 58.8, 88.0, 118.6, 153.3, 183.7, 207.1, 223.3, 233.9, 240.5], "energy_meV_per_formula_unit": [0.0, 14.9, 58.2, 121.6, 192.4, 248.9, 269.3, 244.7, 184.8, 114.4, 51.0, 7.5, -7.2], "largest_force_left_eV_per_A": 0.06}}, "top": {"r²SCAN+rVV10": {"a_A": 3.409, "c_A": 4.602, "c_over_a": 1.35, "mean_u": 0.4989, "least_and_most_buckling_of_a_column_A": [-0.02, 0.04], "volume_per_cation_site_A3": 23.16, "by_element": {"Al": {"coordination": 4.0, "bond_A": 1.935, "bader_charge_e": 2.49}, "La": {"coordination": 4.5, "bond_A": 2.355, "bader_charge_e": 1.79}, "N": {"coordination": 3.5, "bond_A": 1.939, "bader_charge_e": -2.38}}}, "gap_eV": {"r²SCAN+rVV10": 2.09, "HSE06": 2.76}}}}, "lowest_free_path_found": {"search": "PET-MAD relaxed 10 paths, towards 1 reversed state. The one that was kept, by its r²SCAN+rVV10 top, began as the route by the layered hexagonal structure, taken by single columns. It has 20 high summits in PET-MAD, of which r²SCAN+rVV10 refined 1.", "barrier_meV_per_formula_unit": {"r²SCAN+rVV10": 35.9, "r²SCAN": 29.4, "PBEsol": 40.0, "LDA": 43.7, "HSE06": 28.8}, "r²SCAN+rVV10": {"barrier_eV_per_cell": 1.72, "barrier_over_the_lowest_uniform_one": 0.13, "columns_at_the_top": {"under a fifth of the way": 6, "on their way": 1, "over four fifths of the way": 17}}, "top": {"r²SCAN+rVV10": {"a_A": 3.245, "c_A": 5.343, "c_over_a": 1.646, "mean_u": 0.5488, "least_and_most_buckling_of_a_column_A": [-0.82, 0.79], "volume_per_cation_site_A3": 24.36, "by_element": {"Al": {"coordination": 3.9, "bond_A": 1.907, "bader_charge_e": 2.48}, "La": {"coordination": 4.0, "bond_A": 2.336, "bader_charge_e": 1.82}, "N": {"coordination": 3.4, "bond_A": 1.918, "bader_charge_e": -2.37}}}, "gap_eV": {"r²SCAN+rVV10": 2.55, "HSE06": 3.34}}}, "changes": {"from": "AlN with La on 16.7% of the cation sites, stress-free", "the barrier to uniform reversal by the layered hexagonal structure, in meV per formula unit": {"r²SCAN+rVV10": -62.8, "r²SCAN": -63.5, "PBEsol": -51.4, "LDA": -54.0, "HSE06": -60.6, "methods_agree_on_the_sign": "yes"}, "the barrier on the lowest free path found, in meV per formula unit": {"r²SCAN+rVV10": -8.2, "r²SCAN": -11.0, "PBEsol": -4.5, "LDA": -2.6, "HSE06": -11.3, "methods_agree_on_the_sign": "yes"}, "the polarisation that reverses by the layered hexagonal structure, in μC/cm²": {"r²SCAN+rVV10": -2.1, "r²SCAN": -2.0, "PBEsol": -2.1, "LDA": -2.2, "methods_agree_on_the_sign": "yes"}}, "r²SCAN+rVV10_structure_at_the_top_by_the_layered_hexagonal_structure": {"cell_A": [[10.227, 0.0, 0.0], [0.0, 11.809, 0.0], [0.0, 0.0, 9.204]], "fractional_positions": {"Al": "0.9948 0.9958 0.9483; 0.1519 0.2534 0.9610; 0.0021 0.1609 0.1925; 0.1497 0.4185 0.2230; 0.9936 0.9951 0.4903; 0.9978 0.1622 0.7417; 0.1575 0.4184 0.7233; 0.9909 0.5018 0.9576; 0.1589 0.7551 0.9660; 0.0111 0.6691 0.2286; 0.1525 0.9202 0.2510; 0.9975 0.5062 0.4865; 0.1590 0.7523 0.4797; 0.0077 0.6649 0.7134; 0.1628 0.9134 0.6995; 0.3145 0.1722 0.2261; 0.4880 0.4199 0.2625; 0.3314 0.9960 0.4884; 0.4914 0.2569 0.4917; 0.3301 0.1676 0.7250; 0.4919 0.4255 0.6972; 0.5108 0.7455 0.9315; 0.3209 0.6655 0.2613; 0.3196 0.5042 0.4796; 0.5026 0.7386 0.5018; 0.3256 0.6713 0.6924; 0.5062 0.9104 0.7158; 0.6893 0.9920 0.9502; 0.8435 0.2551 0.9394; 0.8437 0.4142 0.2270; 0.8334 0.2587 0.5035; 0.6716 0.1741 0.7234; 0.8409 0.4197 0.7179; 0.6790 0.5022 0.9377; 0.8483 0.7477 0.9409; 0.8570 0.9114 0.2044; 0.6727 0.4919 0.5010; 0.8436 0.7427 0.4941; 0.6762 0.6621 0.7157; 0.8421 0.9111 0.7246", "La": "0.1507 0.2396 0.4710; 0.3279 0.9837 0.9717; 0.5027 0.2642 0.9783; 0.3221 0.5244 0.9800; 0.4942 0.9020 0.2126; 0.6769 0.1852 0.2201; 0.6785 0.0071 0.4665; 0.6843 0.6471 0.2156", "N": "0.0013 0.0036 0.2172; 0.1572 0.2522 0.2006; 0.9530 0.1452 0.4736; 0.1563 0.4345 0.4761; 0.0047 0.0005 0.7205; 0.1551 0.2533 0.7339; 0.9961 0.1598 0.9576; 0.1348 0.4095 0.9684; 0.9925 0.5087 0.2220; 0.1680 0.7537 0.2461; 0.0010 0.6638 0.4816; 0.1589 0.9192 0.4802; 0.9998 0.5043 0.7204; 0.1640 0.7516 0.6992; 0.0101 0.6620 0.9582; 0.1330 0.9040 0.9702; 0.3009 0.0168 0.2537; 0.4564 0.2643 0.2587; 0.3538 0.1532 0.5061; 0.4923 0.4282 0.4864; 0.3292 0.9907 0.7104; 0.4944 0.2625 0.7154; 0.3074 0.1766 0.9480; 0.5193 0.4505 0.9740; 0.3175 0.5017 0.2514; 0.4819 0.7172 0.2208; 0.3300 0.6685 0.4833; 0.4824 0.8966 0.4935; 0.3224 0.5045 0.7057; 0.5026 0.7353 0.7113; 0.3328 0.7193 0.9664; 0.5394 0.8997 0.9325; 0.7002 0.9845 0.1857; 0.8713 0.2642 0.2150; 0.6647 0.2064 0.5008; 0.8423 0.4191 0.4917; 0.6766 0.0014 0.7222; 0.8439 0.2566 0.7269; 0.6973 0.1568 0.9397; 0.8330 0.4194 0.9503; 0.6675 0.4485 0.2310; 0.8688 0.7591 0.2122; 0.6760 0.6616 0.4927; 0.8574 0.8958 0.4866; 0.6688 0.4954 0.7086; 0.8429 0.7437 0.7206; 0.6814 0.6641 0.9387; 0.8448 0.9078 0.9382"}}, "run_times": ["one route's r²SCAN+rVV10 relaxations and elastic bands in our DFT code, with starts and steps from PET-MAD (96 atoms): 1,122 s on 8 vCPUs (Intel Xeon).", "a search for paths with PET-MAD, and its r²SCAN+rVV10 saddles in our DFT code, 2 runs (96 atoms): 4,761 to 5,094 s each on 16 vCPUs (AMD EPYC, Intel Xeon).", "r²SCAN+rVV10 single points in our DFT code, with a search for lower electronic states and Bader charges (96 atoms): 456 s on 8 vCPUs (Intel Xeon).", "the phases, bands and saddle relaxed again in r²SCAN, in our DFT code, with steps from PET-MAD (96 atoms): 976 s on 8 vCPUs (Intel Xeon).", "r²SCAN single points in our DFT code, with a search for lower electronic states (96 atoms): 146 s on 8 vCPUs (Intel Xeon).", "the phases, bands and saddle relaxed again in PBEsol, in our DFT code, with steps from PET-MAD (96 atoms): 484 s on 8 vCPUs (AMD EPYC).", "PBEsol single points in our DFT code, with a search for lower electronic states (96 atoms): 85 s on 8 vCPUs (Intel Xeon).", "the phases, bands and saddle relaxed again in LDA, in our DFT code, with steps from PET-MAD (96 atoms): 459 s on 8 vCPUs (AMD EPYC).", "LDA single points in our DFT code, with a search for lower electronic states (96 atoms): 57 s on 8 vCPUs (AMD EPYC).", "HSE06 single points in our DFT code, with a search for lower electronic states (96 atoms): 30 s on one H100.", "r²SCAN+rVV10 single points in our DFT code, with a search for lower electronic states and Berry phases (96 atoms): 289 s on 8 vCPUs (Intel Xeon).", "r²SCAN single points in our DFT code, with a search for lower electronic states and Berry phases (96 atoms): 155 s on 8 vCPUs (AMD EPYC).", "PBEsol single points in our DFT code, with a search for lower electronic states and Berry phases (96 atoms): 153 s on 8 vCPUs (Intel Xeon).", "LDA single points in our DFT code, with a search for lower electronic states and Berry phases (96 atoms): 131 s on 8 vCPUs (Intel Xeon)."]}